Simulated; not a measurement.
{"formula": "BaUTe6", "space_group": "P2_1/c", "property": "electric field gradients and quadrupole couplings", "method": {"name": "r²SCAN+rVV10", "program": "dft", "known_error": "In our tests on 74 crystals, none a known magnet or with a U, 83 quadrupole couplings lay typically 10% from the measured ones, but small ones can be far off, and in four salts with nearly degenerate d orbitals Fe's Mössbauer splittings were mostly 1.6 to 3 times too large."}, "notes": ["The gradients are for atoms at rest. Vzz is the tensor's principal value of largest size. A coupling is the size of eQVzz/h, for the isotope's tabulated quadrupole moment Q (Stone, IAEA, INDC(NDS)-0833, 2021). A site's number counts its element's sites in the structure's order.", "Spin–orbit coupling is left out, which can move the gradients at and beside U and Te. In our tests it moved some heavy elements' by next to nothing, and Bi's in Bi₂Se₃ by over half.", "The gradients are those of the magnetic state, whose order, uneven filling of the orbitals or slight distortion can give a site a gradient or an asymmetry that the structure's symmetry forbids. Where it makes a site's atoms differ, the largest is given. An NQR line leaves out the hyperfine field of that order, which would split it.", "The remaining notes are on the crystal's structure and ground state.", "A partly filled 5f shell has several states in r²SCAN, and a calculation can end in one that is up to 0.1 eV per atom above the lowest, with another gap and another ranking of the magnetic orders.", "The ground state's moments on uranium are the spins alone, without the orbital moments that spin–orbit coupling brings. The real moments on uranium, and their order, may be quite different, or they may vanish.", "r²SCAN+rVV10 can choose the wrong magnetic order, or give one to a crystal that really has none."], "caution": "Some of these results are doubtful; see the notes after them.", "structure": {"cell": {"a": 8.932, "b": 15.152, "c": 8.129, "beta": 91.77}, "sites": [["Ba", "4e", 0.2385, 0.0912, 0.2704], ["U", "4e", 0.2734, 0.7486, 0.6154], ["Te", "4e", 0.0006, 0.7357, 0.8552], ["Te", "4e", 0.0264, 0.6006, 0.6126], ["Te", "4e", 0.1757, 0.5507, 0.1144], ["Te", "4e", 0.3897, 0.6023, 0.3663], ["Te", "4e", 0.3903, 0.1929, 0.8733], ["Te", "4e", 0.4232, 0.6133, 0.8734]], "relaxed_in": "r²SCAN+rVV10", "starting_structure": "a calculated one from the Materials Project"}, "values": {"sites": {"Ba": {"Vzz_1e21_V_per_m2": 6.29, "asymmetry": 0.58, "Vzz_axis": "at 88° to its shortest bond (to Te)", "isotope": "137Ba", "quadrupole_coupling_size_MHz": 35.9, "highest_NQR_line_MHz": 18.9}, "U": {"Vzz_1e21_V_per_m2": null}, "Te1": {"Vzz_1e21_V_per_m2": 71.2, "asymmetry": 0.09}, "Te2": {"Vzz_1e21_V_per_m2": 44.8, "asymmetry": 0.6}, "Te3": {"Vzz_1e21_V_per_m2": -36.7, "asymmetry": 0.81}, "Te4": {"Vzz_1e21_V_per_m2": 75.6, "asymmetry": 0.06}, "Te5": {"Vzz_1e21_V_per_m2": 33.5, "asymmetry": 0.96}, "Te6": {"Vzz_1e21_V_per_m2": 76.8, "asymmetry": 0.07}}}, "ground_state": {"method": "r²SCAN+rVV10", "program": "dft", "energy_above_hull_meV_per_atom": 11, "magnetic_order": "antiferromagnetic"}, "notes_on_the_results": {"notes": ["In 10²¹ V/m², Vzz comes out as +5.76 (asymmetry 0.57) at U. That isn't given as a value, since the f shell may be partly filled, and this calculation can't be relied on for which of its orbitals are filled.", "Where the asymmetry is near 1, Vzz's sign and axis say little.", "The remaining notes are on the crystal's structure and ground state.", "The ground state's band edges weren't searched for again with spin–orbit coupling, so its gap with that may be too wide.", "In r²SCAN+rVV10, a gap as narrow as this crystal's is often half the real one, or less."]}, "run_times": {"this_property": ["r²SCAN+rVV10 single point with electric field gradients (64 atoms, 20 k-points, spin-polarised): 30 min on 16 vCPUs (AMD EPYC)."]}}